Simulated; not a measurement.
{"formula": "Pd14AgGe", "space_group": "Amm2", "property": "relaxed structure and formation energy", "method": {"name": "r²SCAN", "program": "dft", "known_error": "On alloys and other crystals with few anions or none in our tests, it missed measured formation enthalpies by 0.05 eV per atom and volumes by 1.5% on average. Its competing phases and elements may have used any of our builds. Put on one zero, their energies agreed within 0.13 meV per atom in nine of ten, but about one magnetic run in fifty ended in another state."}, "notes": ["A learned potential took the relaxation's first steps, and DFT finished it. No distortion of lower symmetry was looked for, except any that an order of spins or orbitals brings, so the crystal may be unstable against one.", "The hull is built from a list of measured and predicted phases of these elements, in the same method. Most of those were relaxed by a learned potential and then loosely by DFT, which in a few left the potential's cell as it was.", "In our tests the cohesive energies of 22 transition metals missed by 0.4 eV per atom on average, and a compound carries its elements' errors in proportion.", "The states at the Fermi level are averaged over about 0.1 eV.", "A label such as Pd1 counts that element's sites, in the structure's order.", "The formation energy is relative to fcc Pd (ferromagnetic in r²SCAN, unlike the real metal; the moments lower that metal by about 10 meV per Pd atom), fcc Ag and diamond Ge.", "Our list of phases has no other structure of this formula, so none was compared."], "caution": "Some of these results are doubtful; see the notes after them.", "values": {"formation_energy_eV_per_atom": -0.07, "energy_above_hull_meV_per_atom": 56, "cohesive_energy_eV_per_atom": 4.08, "band_gap_eV": 0.0, "states_at_fermi_level_per_eV_per_atom": 1.16, "unenhanced_sommerfeld_coefficient_mJ_per_K2_per_mol_of_atoms": 2.73, "density_g_per_cm3": 11.52, "volume_Å3_per_atom": 15.05, "magnetic_order": "ferromagnetic", "kind_of_order_is_decided_in_this_method": false, "net_moment_μB_per_formula_unit": 3.12, "dimensions_of_bonding": 3, "is_polar": true, "nearest_neighbours_Å": {"Pd–Ge": 2.71, "Pd–Ag": 2.74, "Pd–Pd": 2.74}, "neighbours": {"Pd1, Pd2 and Pd5": "12 Pd at 2.75 to 2.81 Å [anticuboctahedron]", "Pd3": "11 Pd at 2.75 to 2.80 Å and 1 Ag at 2.81 Å [cuboctahedron]", "Pd4": "11 Pd at 2.74 to 2.81 Å and 1 Ge at 2.79 Å [cuboctahedron]", "Pd6": "2 Ag at 2.74 and 2.78 Å, 2 Ge at 2.74 and 2.78 Å and 8 Pd at 2.74 to 2.81 Å [anticuboctahedron]", "Pd7": "1 Ge at 2.71 Å, 10 Pd at 2.74 to 2.85 Å and 1 Ag at 2.75 Å [cuboctahedron]", "Ag": "10 Pd at 2.74 to 2.81 Å and 2 Ge at 2.80 Å [anticuboctahedron]", "Ge": "10 Pd at 2.71 to 2.79 Å and 2 Ag at 2.80 Å [anticuboctahedron]"}, "lowest_mixture_of_other_formulas": [{"formula": "Pd", "share_of_atoms": 0.5}, {"formula": "Pd5Ge", "space_group": "C2/m", "share_of_atoms": 0.375, "formation_energy_eV_per_atom": -0.31, "structure_is_from": "the Materials Project"}, {"formula": "PdAg", "space_group": "R-3m", "share_of_atoms": 0.125, "formation_energy_eV_per_atom": -0.076, "structure_is_from": "the Materials Project"}], "energy_above_that_mixture_meV_per_atom": 56}, "structure": {"cell": {"a": 9.052, "b": 5.597, "c": 9.503}, "sites": [["Pd", "2a", 0, 0, 0], ["Pd", "2a", 0, 0, 0.4995], ["Pd", "4c", 0.2465, 0, 0.1703], ["Pd", "4c", 0.2526, 0, 0.6705], ["Pd", "4d", 0, 0.2488, 0.7505], ["Pd", "4e", 0.5, 0.2493, 0.0931], ["Pd", "8f", 0.2542, 0.2456, 0.9194], ["Ag", "2b", 0.5, 0, 0.3408], ["Ge", "2b", 0.5, 0, 0.8453]], "relaxed_in": "r²SCAN", "before_relaxation": {"source": "a calculated one from the Alexandria database", "space_group": "Amm2", "cell": {"a": 9.147, "b": 5.641, "c": 9.593}, "sites": [["Pd", "2a", 0, 0, 0], ["Pd", "2a", 0, 0, 0.4995], ["Pd", "4c", 0.247, 0, 0.1703], ["Pd", "4c", 0.2527, 0, 0.6707], ["Pd", "4d", 0, 0.2489, 0.7502], ["Pd", "4e", 0.5, 0.2493, 0.0928], ["Pd", "8f", 0.2537, 0.246, 0.9198], ["Ag", "2b", 0.5, 0, 0.3408], ["Ge", "2b", 0.5, 0, 0.845]]}}, "notes_on_the_results": {"notes": ["The magnetic order is undecided, since the lowest states are too close to rank with confidence. DFT often gives a metal weak moments that the real one lacks, so this one's may not be real."]}, "run_times": {"relaxation_and_ground_state": ["The learned potential PET-MAD, first guess at the structure, which DFT may not use (16 atoms): 15 s on 4 vCPUs (Intel Xeon).", "r²SCAN single point, 2 runs (16 atoms): 46 s (144 k-points, light settings) and 58 s (48 k-points, spin-polarised) on 4 vCPUs (Intel Xeon).", "r²SCAN single point, 28 runs (spin-polarised): from 22 s (16 atoms, 128 k-points, light settings) to 5.5 min (32 atoms, 480 k-points) on 16 vCPUs (Intel Xeon), summing to 28 min.", "r²SCAN relaxation (16 atoms, 180 k-points, spin-polarised, 5 steps): 72 s on 16 vCPUs (Intel Xeon).", "r²SCAN single point, 16 runs (spin-polarised, light settings): from 97 s (32 atoms, 64 k-points) to 5.2 min (32 atoms, 72 k-points) on 16 vCPUs (Intel Xeon), summing to 52 min.", "r²SCAN single point with band energies (16 atoms, 960 k-points, bands at 188 k-points, spin-polarised): 3.6 min on 16 vCPUs (Intel Xeon).", "Together these used 23 vCPU-hours."]}}